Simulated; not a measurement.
{"formula": "Cd(CH4N2S)2(SCN)2", "space_group": "P-1", "property": "Seebeck coefficient against doping and temperature", "of": {"carriers": "holes"}, "method": {"name": "Boltzmann equation at a constant relaxation time, on r²SCAN's bands with spin–orbit coupling and without rVV10", "program": "The DFT code and BoltzTraP2 26.3.1", "known_error": "In our only tests with gaps over 1 eV in r²SCAN, on three oxides and TiCoSb, whose gaps reach 2.2 eV, it fell short of all 14 measured coefficients, typically by a third. Our checks add no k-points between the lines that a note describes, so a value can occasionally be off by several times what they show, above all where many bands cross near an edge, as in a supercell."}, "notes": ["Each mass is that of one parabolic band with as many holes and the same conductivity or Seebeck coefficient.", "The values without an axis are for grains of all orientations side by side. In so low a symmetry the axes are the conductivity's principal ones, which are found anew at each doping and temperature.", "While one sign of carrier conducts, the coefficient depends on how the relaxation time changes with energy, and not on its length. The second set of values has scattering in proportion to the density of states, which in doped crystals missed measurements by more, nearly always falling short, and sometimes had the wrong sign.", "Doping only moves the Fermi level in the static crystal's bands, which is crude at 10²¹ per cm³. Phonon drag and polarons are left out, and whether the crystal can be so doped or so heated isn't calculated.", "The remaining notes are on the crystal's structure and ground state.", "The gap in r²SCAN+rVV10 is typically 20 to 30% too narrow, by our tests."], "caution": "Some of these results are doubtful; see the notes after them.", "values": {"net_doping_per_cm3": [1e+18, 1e+19, 1e+20, 1e+21], "seebeck_coefficient_microvolt_per_K": {"300 K": [783, 584, 386, 191], "600 K": [847, 648, 450, 253], "900 K": [878, 679, 481, 282]}, "seebeck_coefficient_with_scattering_by_density_of_states_microvolt_per_K": {"300 K": [760, 562, 364, 177], "600 K": [843, 645, 447, 252], "900 K": [883, 684, 486, 289]}, "seebeck_coefficient_by_axis_microvolt_per_K": {"best conducting": {"300 K": [771, 573, 375, 181], "600 K": [842, 644, 446, 250], "900 K": [876, 678, 479, 281]}, "second": {"300 K": [793, 595, 397, 201], "600 K": [848, 650, 451, 253], "900 K": [875, 676, 478, 279]}, "third": {"300 K": [790, 591, 393, 193], "600 K": [851, 653, 454, 257], "900 K": [884, 686, 488, 290]}}, "conductivity_over_relaxation_time_1e18_per_ohm_m_s": {"300 K": [0.0032, 0.032, 0.32, 3.0], "600 K": [0.0025, 0.025, 0.25, 2.4], "900 K": [0.0022, 0.022, 0.22, 2.1]}, "conductivity_over_relaxation_time_by_axis_1e18_per_ohm_m_s": {"best conducting": {"300 K": [0.0042, 0.042, 0.41, 3.7], "600 K": [0.003, 0.03, 0.3, 2.9], "900 K": [0.0026, 0.026, 0.26, 2.5]}, "second": {"300 K": [0.0031, 0.031, 0.31, 3.0], "600 K": [0.0026, 0.026, 0.26, 2.5], "900 K": [0.0022, 0.022, 0.22, 2.2]}, "third": {"300 K": [0.0023, 0.023, 0.23, 2.1], "600 K": [0.0018, 0.018, 0.18, 1.8], "900 K": [0.0016, 0.016, 0.16, 1.6]}}, "fermi_level_below_the_valence_band_top_eV": {"300 K": [-0.18, -0.12, -0.06, 0.01], "600 K": [-0.41, -0.29, -0.17, -0.05], "900 K": [-0.65, -0.47, -0.29, -0.11]}, "conductivity_mass_in_electron_masses": {"300 K": [8.8, 8.8, 8.9, 9.5], "600 K": [11, 11, 11, 12], "900 K": [13, 13, 13, 13]}, "seebeck_mass_in_electron_masses": {"300 K": [9.4, 9.4, 9.3, 8.9], "600 K": [7.7, 7.7, 7.7, 7.5], "900 K": [6.5, 6.5, 6.5, 6.4]}, "highest_power_factor_over_relaxation_time_1e10_W_per_m_K2_s": {"300 K": 11, "600 K": 15, "900 K": 17}, "doping_at_that_power_factor_per_cm3": {"300 K": 1e+21, "600 K": 1e+21, "900 K": 1e+21}, "seebeck_coefficient_at_that_power_factor_microvolt_per_K": {"300 K": 191, "600 K": 253, "900 K": 282}, "gap_of_these_bands_eV": 3.88}, "structure": {"cell": {"a": 3.998, "b": 7.496, "c": 10.043, "alpha": 84.97, "beta": 80.49, "gamma": 77.17}, "sites": [["Cd", "1a", 0, 0, 0], ["C", "2i", 0.1022, 0.8257, 0.3099], ["C", "2i", 0.2326, 0.3107, 0.1927], ["N", "2i", 0.0348, 0.0872, 0.7773], ["N", "2i", 0.0279, 0.5462, 0.7868], ["N", "2i", 0.364, 0.216, 0.2959], ["H", "2i", 0.1279, 0.5029, 0.6929], ["H", "2i", 0.1229, 0.4707, 0.8665], ["H", "2i", 0.2489, 0.2432, 0.3921], ["H", "2i", 0.4409, 0.8965, 0.72], ["S", "2i", 0.2825, 0.7063, 0.431], ["S", "2i", 0.3946, 0.2527, 0.0272]], "relaxed_in": "r²SCAN+rVV10", "starting_structure": "a measured one from the Crystallography Open Database"}, "ground_state": {"method": "r²SCAN+rVV10", "program": "dft", "energy_above_hull_meV_per_atom": 86, "magnetic_order": "none"}, "notes_on_the_results": {"notes": ["The holes are so heavy that they may hop rather than move in bands, which the calculation assumes.", "The bands have a gap of 3.88 eV, against a gap of 3.88 eV without spin–orbit coupling.", "Within 0.3 eV of their top, the valence bands have maxima at Γ (one valley), at Γ (one valley, 0.03 eV lower), at the zone-boundary point k = (0.5, 0, 0) (one valley, 0.09 eV lower) and at a point near k = (0.03, 0.38, 0.19) (2 valleys, 0.16 eV lower). Here k is in the reciprocal axes of the conventional cell. Valleys with a barrier of under 15 meV between them count as one. Where two bands cross, the interpolation can make the crossing look like a valley.", "The sums count the calculated bands' states within 1.2 eV of the band edges, with BoltzTraP2's limit on the Fermi function's argument (fd._FD_XMAX) set to 60. For the second set, our script finds the mean squared velocity at each energy in bins of 0.005 meV, on up to eight randomly shifted k-meshes.", "BoltzTraP2 interpolated the bands from 1,659 k-points that symmetry leaves distinct, and misses further points near the edges by about 1 meV. The crystal's lattice planes lie up to 9.9 Å apart, so each k-point near a band edge was put on a line of 16 across the zone, at right angles to those planes. As a check, the sums were repeated with lines of half as many, and with a Fourier series that is smoother from one line to the next, each time with other random shifts. That changes the given tables of Seebeck coefficients and conductivities by 2% or less, with a coefficient's size taken as at least 86 μV/K and at most 500.", "The highest power factor is sought among the dopings of 10¹⁷ to 10²¹ per cm³ that give the coefficient the carriers' own sign, and leave the Fermi level within 0.5 eV of the gap. At 300, 600 and 900 K it is still rising at one of those limits."]}, "run_times": {"this_property": ["r²SCAN single point (23 atoms, 30 k-points): 12 s on 4 vCPUs (AMD EPYC).", "r²SCAN single point (23 atoms, 140 k-points): 12 s on 16 vCPUs (AMD EPYC).", "r²SCAN single point with band energies, 2 runs (23 atoms, 30 k-points): 9 s (bands at 76 k-points) and 11 s (bands at 155 k-points) on 16 vCPUs (AMD EPYC).", "r²SCAN+SOC single point with band energies, 2 runs (23 atoms, 30 k-points): 37 s (bands at 71 k-points) and 76 s (bands at 220 k-points) on 16 vCPUs (Intel Xeon).", "r²SCAN+SOC single point with band energies, 6 runs (23 atoms, 30 k-points): from 2.4 min (bands at 235 k-points) to 11 min (bands at 236 k-points) on 16 vCPUs (Intel Xeon), summing to 32 min.", "BoltzTraP2, band interpolation and Boltzmann transport, 3 runs (23 atoms, 13 bands): from 21 s (831 irreducible k-points) to 51 s (1,659 irreducible k-points) on 4 vCPUs, summing to 1.9 min.", "BoltzTraP2, band interpolation and search for valleys (23 atoms, 13 bands, 251 irreducible k-points): 2 s on 4 vCPUs (Intel Xeon).", "Together these used 9.4 vCPU-hours."]}}